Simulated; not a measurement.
{"formula": "K2Li4SbP", "space_group": "Pmm2", "property": "spin–orbit splittings at the band edges", "method": {"name": "r²SCAN with spin–orbit coupling", "program": "dft", "known_error": "In our tests on 11 semiconductors with no atom heavier than tellurium, r²SCAN's split-off energies were typically 5% under the measured ones (in Carrier and Wei, arXiv:cond-mat/0403409), while its gaps are usually too narrow, and its spin splittings have had only one test against measurement (Sakano et al., arXiv:1205.3005)."}, "notes": ["The bands, and so the gap, were made self-consistent with spin–orbit coupling, with no atom moved."], "caution": "The crystal's structure or ground state is in some doubt; see the notes after the results.", "values": {"r²SCAN_gap_without_the_coupling_eV": 1.18, "r²SCAN_gap_with_the_coupling_eV": 1.16, "valence_top_at": "Γ", "conduction_bottom_at": "Γ", "valence_spin_splitting_meV": 0, "valence_spin_splitting_coefficient_α_eV_Å": "under 0.05", "conduction_spin_splitting_meV": 0, "conduction_spin_splitting_coefficient_α_eV_Å": 0.07}, "structure": {"cell": {"a": 4.54, "b": 6.807, "c": 6.382}, "sites": [["K", "1a", 0, 0, 0], ["K", "1d", 0.5, 0.5, 0.2029], ["Li", "2g", 0, 0.1828, 0.4844], ["Li", "2h", 0.5, 0.2864, 0.6771], ["Sb", "1b", 0, 0.5, 0.7612], ["P", "1c", 0.5, 0, 0.4295]], "relaxed_in": "r²SCAN", "starting_structure": "a calculated one from the Open Quantum Materials Database"}, "ground_state": {"method": "r²SCAN", "program": "dft", "energy_above_hull_meV_per_atom": 47, "magnetic_order": "none"}, "notes_on_the_results": {"notes": ["Without the coupling, neither edge is a threefold level that lies clear of the other bands, so no split-off energy is given.", "Spins at the valence edge: the band's two branches lie within 1 meV of each other. Near Γ they have no splitting that is linear in k, or one with a coefficient under 0.05 eV Å. The fit gives about 0.041, which is too small to be resolved here.", "Spins at the conduction edge: the band's two branches lie within 1 meV of each other. Near Γ they part by 2αk, with a linear coefficient α of 0.07 eV Å across [0 0 1] and next to nothing along it. The spins circle round the point at right angles to k, in Rashba's pattern. Their component along any one axis makes up at most 51% of their squared length, with each direction of k weighted by its splitting squared. Rashba's pattern makes up 100% of the spins' squared length, with the same weights.", "The remaining notes are on the crystal's structure and ground state.", "Without spin–orbit coupling, a narrow gap in r²SCAN of a compound of Sb, Te, Hg or Tl can be too wide as well as too narrow."]}, "run_times": {"this_property": ["r²SCAN+SOC single point with band energies (8 atoms, 48 k-points, with a search for the band edges over many further k-points): 27 s on 16 vCPUs (Intel Xeon)."]}}